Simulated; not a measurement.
{"formula": "CaMgSi2O6", "space_group": "C2/c", "property": "the elastic constants, and the bulk, shear and Young's moduli", "method": {"name": "small strains, starting from the crystal as relaxed in AM05", "program": "VASP 6.6.1", "run_in": "AM05", "as_run": ["VASP strained the relaxed crystal, in AM05."], "by_quantity": ["bulk modulus: AM05, Hill's mean"], "in_general": "The cell is strained slightly along each independent direction, its atoms are relaxed, and the elastic constants are read from the stresses, in the ground state's own method and magnetic order. The moduli are Hill's means for a dense polycrystal at 0 K. They say how a perfect crystal gives at first, and nothing of when it yields or breaks. Our DFT code, VASP or ABINIT gives the forces and stresses, and our own scripts fit the constants to them. Outside our DFT code they also relax the atoms, and they correct VASP's stress for its cutoff."}, "notes": ["VASP strained the relaxed crystal, in AM05."], "values": {"bulk_modulus_in_GPa": 99, "shear_modulus_in_GPa": 64, "Young's_modulus_in_GPa": 158}, "structure": {"cell": {"a": 9.817, "b": 8.944, "c": 5.291, "beta": 106.44}, "sites": [["Ca", "4e", 0, 0.2011, 0.25], ["Mg", "4e", 0, 0.5918, 0.25], ["Si", "8f", 0.2135, 0.0936, 0.7661], ["O", "8f", 0.1152, 0.4115, 0.1434], ["O", "8f", 0.1372, 0.2507, 0.6777], ["O", "8f", 0.1493, 0.0156, -0.003]], "relaxed_in": "AM05", "starting_structure": "a measured one from the Crystallography Open Database"}, "notes_on_the_results": {"notes": ["Elastic constants in GPa (atoms relaxed under strains of about 1%, x along a and y in the plane of a and b): C₁₁ = 188, C₁₂ = 64.3, C₁₃ = 51.3, C₂₂ = 161, C₂₃ = 54.3, C₃₃ = 254, C₄₄ = 74.0, C₅₅ = 50.2, C₆₆ = 64.9, C₁₅ = 24.0, C₂₅ = 15.7, C₃₅ = 23.5, C₄₆ = 7.8.", "A polycrystal, by Hill's mean: bulk modulus 99.4 GPa, shear modulus 64.2 GPa, Young's modulus 158 GPa, Poisson's ratio 0.23."]}, "run_times": {"this_calculation": ["The learned potential PET-OMat, finite-difference Hessian to precondition DFT's relaxation, 9 runs (20 atoms): 10 to 16 s each on 4 vCPUs (AMD EPYC), summing to 2.0 min.", "VASP, AM05 relaxation in a fixed cell for the elastic constants, 9 runs (20 atoms, 90 k-points): from 89 s (2 steps) to 3.7 min (4 steps) on 32 vCPUs, summing to 23 min.", "Together these used 13 vCPU-hours."]}}